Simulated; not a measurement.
{"formula": "Ti4MoMn5", "space_group": "P4/mmm", "property": "Bader charges", "method": {"name": "r²SCAN, with Bader's analysis of the density", "program": "our DFT code", "known_error": "In our tests on over 100 crystals, our DFT code's and VASP's mean charges of an element differed by 0.01 e in the median, and by about 0.3 e at most, in perchlorates, where our DFT code's match a calculation with all the electrons."}, "notes": ["Sites are numbered by element in the order of the structure's list, and are given only where an element's atoms differ by 0.05 e or more.", "A Bader charge is not an oxidation state: in a salt it's usually smaller, and in an alloy it also counts how the atoms share the space.", "Our own script averages the atoms' charges, and gives any maximum of the density on a bond between two like atoms of a non-metal or metalloid to those atoms.", "Electrons between the atoms, as in an electride, count as an atom's unless the density has a maximum there.", "The remaining notes are on the crystal's structure and ground state.", "r²SCAN can give a metal moments that are too large, or that the real one lacks, and can choose the wrong order."], "caution": "The crystal's structure or ground state is in some doubt; see the notes after the results.", "values": {"mean_charges_e": {"Ti": 1.15, "Mo": 0.07, "Mn": -0.93}, "charges_of_unlike_sites_e": {"Ti1": 1.19, "Ti2": 1.11, "Mn1": -1.03, "Mn2": -0.66, "Mn3": -1.16}, "mean_basin_volumes_Å3": {"Ti": 10.1, "Mo": 15.0, "Mn": 15.6}}, "structure": {"cell": {"a": 2.984, "c": 15.004}, "sites": [["Ti", "2g", 0, 0, 0.1975], ["Ti", "2g", 0, 0, 0.3959], ["Mo", "1a", 0, 0, 0], ["Mn", "1d", 0.5, 0.5, 0.5], ["Mn", "2h", 0.5, 0.5, 0.0961], ["Mn", "2h", 0.5, 0.5, 0.2984]], "relaxed_in": "r²SCAN", "starting_structure": "a calculated one from the Alexandria database"}, "ground_state": {"method": "r²SCAN", "program": "our DFT code", "energy_above_hull_meV_per_atom": 58, "magnetic_order": "antiferromagnetic", "kind_of_order_is_decided_in_this_method": false}, "notes_on_the_results": {"notes": ["The remaining notes are on the crystal's structure and ground state.", "The magnetic order is undecided, since the lowest states are too close to rank with confidence."]}, "run_times": {"this_property": ["Our DFT code, r²SCAN single point with Bader charges (20 atoms, 392 k-points, spin-polarised): 98 s on 16 vCPUs (AMD EPYC)."]}}